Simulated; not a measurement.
{"formula": "CaNiP2", "space_group": "I-4m2", "property": "electric field gradients and quadrupole couplings", "method": {"name": "r²SCAN", "program": "our DFT code", "known_error": "In our tests on 74 crystals, 83 quadrupole couplings of various elements lay typically 10% from the measured ones, and within 25% four times in five, though small ones can be far off."}, "notes": ["The gradients are for atoms at rest. Vzz is the tensor's principal value of largest size. A coupling is the size of eQVzz/h, for the isotope's tabulated quadrupole moment Q (Stone, IAEA, INDC(NDS)-0833, 2021).", "The gradient at Ni is less sure than the known error says. In our repeats of gradients over 0.3 × 10²¹ V/m² that passed our other checks, our DFT code's and VASP's sizes differed by over a quarter at 17 of 48 sites of Ni and 12 of 44 of Ir, against 4% of all others."], "caution": "Some of these results are doubtful; see the notes after them.", "values": {"sites": {"Ca": {"Vzz_1e21_V_per_m2": 0.1, "asymmetry": 0.0, "Vzz_axis": "along c", "isotope": "43Ca", "quadrupole_coupling_size_MHz": 0.095, "highest_NQR_line_MHz": 0.02}, "Ni": {"Vzz_1e21_V_per_m2": 0.69, "asymmetry": 0.0, "isotope": "61Ni", "quadrupole_coupling_size_MHz": 2.69, "highest_NQR_line_MHz": 1.34}, "P": {"Vzz_1e21_V_per_m2": 5.61, "asymmetry": 0.06}}}, "structure": {"cell": {"a": 3.872, "c": 9.058}, "sites": [["Ca", "2a", 0, 0, 0], ["Ni", "2c", 0, 0.5, 0.25], ["P", "4e", 0, 0, 0.3766]], "relaxed_in": "r²SCAN", "starting_structure": "a calculated one from the Alexandria database"}, "ground_state": {"method": "r²SCAN", "program": "our DFT code", "energy_above_hull_meV_per_atom": 94, "magnetic_order": "none"}, "notes_on_the_results": {"notes": ["At Ni and P, a coarser mesh of k-points may change the gradient by up to a quarter, or by 0.04 × 10²¹ V/m² where it is small."]}, "run_times": {"this_property": ["Our DFT code, r²SCAN single point with electric field gradients (4 atoms, 16,200 k-points): 29 s on 16 vCPUs (Intel Xeon).", "Our DFT code, r²SCAN single point with electric field gradients (4 atoms, 6,561 k-points): 78 s on 4 vCPUs (Intel Xeon).", "Together these used 13 vCPU-minutes."]}}